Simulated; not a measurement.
{"formula": "Sr3Sn2MoO9", "space_group": "C2/m", "property": "magnetic ground state among collinear orders", "method": {"name": "r²SCAN+U (U = 2.7 eV on Mo)", "program": "dft", "known_error": "On oxides and halides with a U in our tests, it told rightly whether a magnet has a net moment or is an antiferromagnet in 158 of 184, missed measured ordered moments by 0.3 μB on average, and gave an order to 10 of 11 that really have none. Its competing phases and elements may have used one too. Put on one zero, their energies agreed within 0.13 meV per atom in nine of ten, but about one magnetic run in fifty ended in another state."}, "notes": ["The moments are spins alone, and a site's is that within a sphere whose radius is about 0.4 of its atom's shortest bond. That holds only a third to three quarters of a 4d or 5d ion's spin.", "A label such as O3 counts that element's sites, in the structure's order.", "The values with spin–orbit coupling rest on a further run, with no atom moved and the spins started along c. All the others leave it out.", "The gap in r²SCAN+U may be too narrow, but a U on Mo or W can also open a gap in a crystal that is really a metal.", "With a U, an order of the d orbitals can distort a crystal far more than it really does."], "caution": "Some of these results are doubtful; see the notes after them.", "structure": {"cell": {"a": 9.942, "b": 5.701, "c": 7.032, "beta": 90.5}, "sites": [["Sr", "2a", 0, 0, 0], ["Sr", "4i", 0.3337, 0, 0.6717], ["Sn", "4i", 0.3367, 0, 0.1692], ["Mo", "2c", 0, 0, 0.5], ["O", "2b", 0, 0.5, 0], ["O", "4e", 0.25, 0.25, 0], ["O", "4i", 0.1865, 0, 0.361], ["O", "8j", 0.0637, 0.2464, 0.6798]], "relaxed_in": "r²SCAN+U (U = 2.7 eV on Mo)", "starting_structure": "a calculated one from the Alexandria database"}, "values": {"magnetic_order": "antiferromagnetic", "kind_of_order_is_decided_in_this_method": true, "net_moment_μB_per_formula_unit": 0.0, "site_moments_μB": {"Mo": [1.08, -1.08], "O3": [0.03, -0.03]}, "with_spin_orbit": {"sizes_of_spin_moments_μB": {"Mo": 1.08}}, "without_it_on_the_same_k_points": {"sizes_of_spin_moments_μB": {"Mo": 1.08}}, "list_of_orders": [{"order": "the ground state's order (spins opposed in none of the Mo–Mo pairs at 5.70 Å, all at 5.73 Å and all at 7.03 Å)", "energy_meV_per_magnetic_atom": -2.0}, {"order": "spins opposed in none of the Mo–Mo pairs at 5.70 Å, all at 5.73 Å and none at 7.03 Å", "energy_meV_per_magnetic_atom": -1.8}, {"order": "spins opposed in all of the Mo–Mo pairs at 5.70 Å, half at 5.73 Å and all at 7.03 Å", "energy_meV_per_magnetic_atom": -1.8}, {"order": "spins opposed in all of the Mo–Mo pairs at 5.70 Å, half at 5.73 Å and none at 7.03 Å", "energy_meV_per_magnetic_atom": -1.5}, {"order": "parallel spins", "energy_meV_per_magnetic_atom": 0}]}, "ground_state": {"method": "r²SCAN+U", "program": "dft", "energy_above_hull_meV_per_atom": 42}, "notes_on_the_results": {"notes": ["By their coarse meshes of k-points, the list's energies can be several meV off.", "The crystal's relaxation began in space group P-3m1 with 15 atoms in the primitive cell, and didn't keep that symmetry.", "Spins are parallel out to 5.70 Å, and opposed in all of the Mo–Mo pairs at 5.73 Å and in all at 7.03 Å.", "This is the lowest state found from seven collinear starts. The list's distances and energies, per Mo, are from rougher runs with fewer k-points, on the structure relaxed from parallel spins. With the full k-points, and relaxed only where that promised a gain, this state lies 2.0 meV per Mo below parallel spins. Relaxing this order promised next to no gain, so its structure is the one to which the parallel start relaxed. The list leaves out further states, from −0.2 up.", "The electrons with a U may settle in several states, and this is the lowest that a search found in this cell. The orbitals with a U have less symmetry than the starting structure, and the atoms were free to follow."]}}